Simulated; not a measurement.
{"formula": "NaLi2Nb3N6", "space_group": "C2/m", "property": "band gap", "method": {"name": "HSE06, without phonons or spin–orbit coupling, but for the values that name the coupling", "program": "dft", "known_error": "In our tests on 150 semiconductors to which it gave 1 to 4 eV, HSE06 missed the measured gap by 0.3 eV on average, and was up to about 1 eV too narrow in ionic ones."}, "notes": ["Coordinates of k are in the reciprocal axes of the conventional cell."], "structure": {"cell": {"a": 13.842, "b": 3.103, "c": 6.38, "beta": 105.41}, "sites": [["Na", "2a", 0, 0, 0], ["Li", "4i", 0.3319, 0, 0.6624], ["Nb", "2c", 0, 0, 0.5], ["Nb", "4i", 0.3291, 0, 0.1734], ["N", "4i", 0.1601, 0, 0.6026], ["N", "4i", 0.1772, 0, 0.0607], ["N", "4i", 0.4894, 0, 0.2777]], "relaxed_in": "r²SCAN", "starting_structure": "a calculated one from the Alexandria database"}, "values": {"band_gap_eV": 1.87, "gap_type": "indirect", "valence_top_at": "Γ", "conduction_bottom_at": "zone-boundary point k = (0.5, 0.5, 0)", "least_direct_gap_eV": 2.09, "least_direct_gap_at": "Γ", "band_gap_with_spin_orbit_eV": 1.85}, "ground_state": {"method": "r²SCAN", "program": "dft", "energy_above_hull_meV_per_atom": 50, "band_gap_eV": 1.29, "magnetic_order": "none"}, "notes_on_the_results": {"notes": ["The gap with spin–orbit coupling is HSE06's, less the 0.02 eV that the coupling takes from the gap in r²SCAN on this structure."]}, "run_times": {"this_property": ["HSE06 single point with band energies (12 atoms, 135 k-points, bands at 6 k-points): 54 s on 16 vCPUs (Intel Xeon).", "r²SCAN+SOC single point with band energies (12 atoms, 80 k-points, with a search for the band edges over many further k-points): 13 s on 16 vCPUs (Intel Xeon).", "Together these used 18 vCPU-minutes.", "Of these, the runs added for a study of the band edges with spin–orbit coupling (methods run: r²SCAN+SOC) used 3.5 vCPU-minutes.", "A calculation may also rest on runs that weren't added for it."]}}